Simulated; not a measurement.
{"formula": "Sr3Nb2VO9", "space_group": "P-3m1", "property": "band gap and magnetic moments under pressure", "method": {"name": "r²SCAN+U (U = 1 eV on V), from cells of slightly less and more volume with the shape and atoms relaxed, at 0 K", "program": "dft", "known_error": "In our tests of r²SCAN on nine mostly stiff crystals without moments, the gap's dE/d ln V was on average 1.0 eV from the measured one and its dE/dP 7 meV per GPa, though a soft crystal's error per GPa can be many times that, and those tests say nothing of a magnet's slopes."}, "notes": ["The remaining notes are on the crystal's structure and ground state.", "In our tests on oxides, the gap in r²SCAN with a U missed measured ones by 0.5 eV on average, and was about as often too wide as too narrow.", "r²SCAN+U can choose the wrong magnetic order, or give one to a crystal that really has none."], "caution": "The crystal's structure or ground state is in some doubt; see the notes after the results.", "structure": {"cell": {"a": 5.658, "c": 6.946}, "sites": [["Sr", "1a", 0, 0, 0], ["Sr", "2d", "1/3", "2/3", 0.3351], ["Nb", "2d", "1/3", "2/3", 0.8219], ["V", "1b", 0, 0, 0.5], ["O", "3e", 0.5, 0, 0], ["O", "6i", 0.1685, 0.8315, 0.6701]], "relaxed_in": "r²SCAN+U (U = 1 eV on V)", "starting_structure": "a calculated one from the Alexandria database"}, "values": {"gap_slope_with_pressure_meV_per_GPa": -24.9, "gap_slope_with_log_volume_eV": 3.96, "least_direct_gap_slope_with_log_volume_eV": 3.44, "log_moment_slope_with_log_volume": 0.62, "hydrostatic_bulk_modulus_GPa": 159}, "ground_state": {"method": "r²SCAN+U", "program": "dft", "energy_above_hull_meV_per_atom": 0, "band_gap_eV": 0.53, "magnetic_order": "antiferromagnetic"}, "notes_on_the_results": {"notes": ["With 2% less and more volume (steps of 0.02 in ln V), and the shape and atoms relaxed, in the same magnetic order, the pressure changes by +3.34 and −3.02 GPa, which is a bulk modulus of 159 GPa. Each 1% of volume changes a by 0.33% and c by 0.33%.", "The r²SCAN+U gap changes by −78 meV when squeezed and by +81 meV when stretched, so dE/d ln V is 3.96 eV and dE/dP is −24.9 meV per GPa.", "The least direct gap changes by −67 meV when squeezed and by +71 meV when stretched, so its dE/d ln V is 3.44 eV and its dE/dP is −21.6 meV per GPa.", "The integral of the spin density's size, which is 0.19 μB per atom, changes by −1.27% when squeezed and by +1.21% when stretched, so d ln m/d ln V is 0.62.", "The remaining notes are on the crystal's structure and ground state.", "A non-collinear magnetic order, of which none was calculated, is likely to be lower."]}, "run_times": {"this_property": ["r²SCAN+U relaxation in a fixed cell, 7 runs (30 atoms, 96 k-points, spin-polarised): from 37 s (2 steps) to 56 s (5 steps) on 16 vCPUs (AMD EPYC), summing to 5.4 min.", "r²SCAN+U single point with band energies, 3 runs (30 atoms, 96 k-points, bands at 33 k-points, spin-polarised): 24 to 41 s each on 16 vCPUs (AMD EPYC), summing to 1.7 min.", "Together these used 1.9 vCPU-hours."]}}